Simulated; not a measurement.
{"material": "amorphous Ba₀.₆Ca₀.₄O₁ on GaN", "family": "amorphous insulators on GaN and silicon carbide", "design": {"channel": "GaN", "host": "Ba", "guest": "Ca", "share": 0.4, "nitrogen": 0}, "what": "one periodic stack of amorphous Ba₀.₆Ca₀.₄O₁ and GaN(0001), with two interfaces", "formula": "Ba30Ca20Ga120H18N120O59", "method": "Quenched from the melt with the learned potential PET-MAD, and partly relaxed in r²SCAN with the channel's inner planes held. The barriers use this stack's line-up, HSE06 edges for the channel, and dielectric-dependent PBE0 edges for the vibrating glass. The channel is two mirrored halves, whose backs are capped with hydrogen and face each other across a gap.", "check_against_measurements": {"summary": "Barriers for holes were compared with 18 photoemission values from three groups, mostly of simple oxides on GaN. A change of insulator within one group's values was 0.63 eV off, against 1.03 eV for predicting no change, but among the metal oxides alone it was hardly better than predicting no change. Barriers for electrons failed the same check (1.6 eV off, no better than no change), and oxynitrides, the interface's own dipole and the other properties are unchecked.", "properties": {"barrier for holes": {"bar": "missed, with an error in a change of 0.63 eV, where 0.5 was allowed and predicting no change gives 1.03", "least_change_taken_as_resolved": "0.65 eV"}}, "failed": {"barrier for electrons": "an error in a change of 1.63 eV, against a bar of 0.50 and 1.60 for predicting no change"}}, "known_limit": "Against 12 measured cases on GaN and SiC, ten of this method's conduction edges were within about 0.8 eV, as often high as low. MgO's was about 3 eV too low, and that of an oxide of Al and Ti 1.5 eV too high. So a change in the barrier for electrons between insulators was no better than predicting none.", "caveats": ["By our own rule, a cell is partly crystallised if its cations' strongest Bragg peak is over half a perfect crystal's. Glassy ones have 0.15 to 0.4 of it, and some lie between.", "The hybrid's gaps of these glasses can miss those of real films by about 2 eV either way. Silica's is 9.9 eV against a measured 8.9 (Afanas'ev and Stesmans, 2000), and MgO's barriers on GaN are 2.3 eV for holes and 0.1 for electrons, against a measured 1.2 and 2.8 (Supardan and colleagues, 2019)."], "quench_ps": 14.1, "partly_crystallised": false, "strongest_bragg_peak_of_the_cations": 0.479, "barriers_ev": {"electrons": 1.63, "holes": -0.562}, "r2scan_gap_at_one_k_point_ev": 0.714, "largest_force_left_ev_angstrom": 0.265, "structure_from_learned_potential": {"lattice_angstrom": [[9.567, 5.524, 0.0], [-9.567, 5.524, 0.0], [0.0, 0.0, 54.561]], "sites_fractional": [["Ga", 0.9998, 0.501, 0.5059], ["Ga", 0.1673, 0.8449, 0.5154], ["Ga", 0.9885, 0.9949, 0.5166], ["Ga", 0.1707, 0.3305, 0.5154], ["Ga", 0.322, 0.6631, 0.5153], ["Ga", 0.3318, 0.1653, 0.5049], ["Ga", 0.4994, 0.5063, 0.5177], ["Ga", 0.6653, 0.8344, 0.5069], ["Ga", 0.5048, 0.9976, 0.5165], ["Ga", 0.6585, 0.3289, 0.5174], ["Ga", 0.8353, 0.6637, 0.5173], ["Ga", 0.8346, 0.1756, 0.5173], ["N", 0.1632, 0.675, 0.5017], ["N", 0.3405, 0.001, 0.5017], ["N", 0.159, 0.1585, 0.5021], ["N", 0.3328, 0.5014, 0.5033], ["N", 0.4928, 0.8266, 0.5022], ["N", 0.4978, 0.3392, 0.5029], ["N", 0.6695, 0.6668, 0.5034], ["N", 0.8297, 0.007, 0.5023], ["N", 0.6658, 0.1677, 0.5037], ["N", 0.8269, 0.4941, 0.5029], ["N", 0.9953, 0.8328, 0.5033], ["N", 0.0055, 0.3346, 0.5024], ["Ga", 0.1687, 0.67, 0.4658], ["Ga", 0.3345, 0.9972, 0.4658], ["Ga", 0.1627, 0.1655, 0.4659], ["Ga", 0.3338, 0.5003, 0.4676], ["Ga", 0.4972, 0.8327, 0.4661], ["Ga", 0.5032, 0.3374, 0.4664], ["Ga", 0.6671, 0.6644, 0.4667], ["Ga", 0.8352, 0.0033, 0.4663], ["Ga", 0.6668, 0.1669, 0.4679], ["Ga", 0.8298, 0.4993, 0.4664], ["Ga", 0.9991, 0.8332, 0.4676], ["Ga", 0.0004, 0.3306, 0.4661], ["N", 0.0, 0.5, 0.4549], ["N", 0.1667, 0.8333, 0.4549], ["N", 0.0, 0.0, 0.4549], ["N", 0.1667, 0.3333, 0.4549], ["N", 0.3333, 0.6667, 0.4549], ["N", 0.3333, 0.1667, 0.4549], ["N", 0.5, 0.5, 0.4549], ["N", 0.6667, 0.8333, 0.4549], ["N", 0.5, 0.0, 0.4549], ["N", 0.6667, 0.3333, 0.4549], ["N", 0.8333, 0.6667, 0.4549], ["N", 0.8333, 0.1667, 0.4549], ["Ga", 0.0, 0.5, 0.419], ["Ga", 0.1667, 0.8333, 0.419], ["Ga", 0.0, 0.0, 0.419], ["Ga", 0.1667, 0.3333, 0.419], ["Ga", 0.3333, 0.6667, 0.419], ["Ga", 0.3333, 0.1667, 0.419], ["Ga", 0.5, 0.5, 0.419], ["Ga", 0.6667, 0.8333, 0.419], ["Ga", 0.5, 0.0, 0.419], ["Ga", 0.6667, 0.3333, 0.419], ["Ga", 0.8333, 0.6667, 0.419], ["Ga", 0.8333, 0.1667, 0.419], ["N", 0.1667, 0.6667, 0.4073], ["N", 0.3333, 1.0, 0.4073], ["N", 0.1667, 0.1667, 0.4073], ["N", 0.3333, 0.5, 0.4073], ["N", 0.5, 0.8333, 0.4073], ["N", 0.5, 0.3333, 0.4073], ["N", 0.6667, 0.6667, 0.4073], ["N", 0.8333, 1.0, 0.4073], ["N", 0.6667, 0.1667, 0.4073], ["N", 0.8333, 0.5, 0.4073], ["N", 0.0, 0.8333, 0.4073], ["N", 1.0, 0.3333, 0.4073], ["Ga", 0.1667, 0.6667, 0.3714], ["Ga", 0.3333, 1.0, 0.3714], ["Ga", 0.1667, 0.1667, 0.3714], ["Ga", 0.3333, 0.5, 0.3714], ["Ga", 0.5, 0.8333, 0.3714], ["Ga", 0.5, 0.3333, 0.3714], ["Ga", 0.6667, 0.6667, 0.3714], ["Ga", 0.8333, 1.0, 0.3714], ["Ga", 0.6667, 0.1667, 0.3714], ["Ga", 0.8333, 0.5, 0.3714], ["Ga", 0.0, 0.8333, 0.3714], ["Ga", 1.0, 0.3333, 0.3714], ["N", 0.0, 0.5, 0.3597], ["N", 0.1667, 0.8333, 0.3597], ["N", 0.0, 0.0, 0.3597], ["N", 0.1667, 0.3333, 0.3597], ["N", 0.3333, 0.6667, 0.3597], ["N", 0.3333, 0.1667, 0.3597], ["N", 0.5, 0.5, 0.3597], ["N", 0.6667, 0.8333, 0.3597], ["N", 0.5, 0.0, 0.3597], ["N", 0.6667, 0.3333, 0.3597], ["N", 0.8333, 0.6667, 0.3597], ["N", 0.8333, 0.1667, 0.3597], ["Ga", 0.0, 0.5, 0.3238], ["Ga", 0.1667, 0.8333, 0.3238], ["Ga", 0.0, 0.0, 0.3238], ["Ga", 0.1667, 0.3333, 0.3238], ["Ga", 0.3333, 0.6667, 0.3238], ["Ga", 0.3333, 0.1667, 0.3238], ["Ga", 0.5, 0.5, 0.3238], ["Ga", 0.6667, 0.8333, 0.3238], ["Ga", 0.5, 0.0, 0.3238], ["Ga", 0.6667, 0.3333, 0.3238], ["Ga", 0.8333, 0.6667, 0.3238], ["Ga", 0.8333, 0.1667, 0.3238], ["N", 0.1667, 0.6667, 0.3121], ["N", 0.3333, 1.0, 0.3121], ["N", 0.1667, 0.1667, 0.3121], ["N", 0.3333, 0.5, 0.3121], ["N", 0.5, 0.8333, 0.3121], ["N", 0.5, 0.3333, 0.3121], ["N", 0.6667, 0.6667, 0.3121], ["N", 0.8333, 1.0, 0.3121], ["N", 0.6667, 0.1667, 0.3121], ["N", 0.8333, 0.5, 0.3121], ["N", 0.0, 0.8333, 0.3121], ["N", 1.0, 0.3333, 0.3121], ["H", 0.3333, 1.0, 0.2934], ["H", 0.1667, 0.1667, 0.2934], ["H", 0.3333, 0.5, 0.2934], ["H", 0.5, 0.8333, 0.2934], ["H", 0.6667, 0.6667, 0.2934], ["H", 0.6667, 0.1667, 0.2934], ["H", 0.8333, 0.5, 0.2934], ["H", 0.0, 0.8333, 0.2934], ["H", 1.0, 0.3333, 0.2934], ["Ga", 0.9957, 0.4952, 0.0061], ["Ga", 0.1621, 0.8339, 0.9997], ["Ga", 0.9999, 0.0016, 0.9968], ["Ga", 0.1588, 0.3329, 0.9963], ["Ga", 0.3331, 0.6689, 0.9982], ["Ga", 0.341, 0.175, 0.9971], ["Ga", 0.4996, 0.5074, 0.998], ["Ga", 0.6724, 0.8535, 0.0026], ["Ga", 0.4965, 0.9969, 0.0111], ["Ga", 0.6748, 0.3275, 0.9992], ["Ga", 0.8313, 0.6674, 0.9956], ["Ga", 0.8109, 0.1425, 0.0029], ["N", 0.1644, 0.665, 0.0113], ["N", 0.3305, 0.0026, 0.0122], ["N", 0.1704, 0.1708, 0.0091], ["N", 0.3276, 0.499, 0.0104], ["N", 0.4946, 0.8281, 0.014], ["N", 0.5088, 0.3404, 0.0099], ["N", 0.6673, 0.6762, 0.0098], ["N", 0.846, 0.0018, 0.0149], ["N", 0.6622, 0.1645, 0.0151], ["N", 0.8316, 0.5018, 0.0116], ["N", 0.9949, 0.8322, 0.0104], ["N", 0.9865, 0.3216, 0.011], ["Ga", 0.1685, 0.6684, 0.0478], ["Ga", 0.3289, 0.001, 0.0485], ["Ga", 0.1665, 0.1669, 0.0458], ["Ga", 0.3325, 0.4991, 0.0464], ["Ga", 0.4993, 0.829, 0.0495], ["Ga", 0.5007, 0.3343, 0.0463], ["Ga", 0.6673, 0.6671, 0.0464], ["Ga", 0.8361, 0.9998, 0.0492], ["Ga", 0.6691, 0.1698, 0.0501], ["Ga", 0.8314, 0.5012, 0.0477], ["Ga", 0.9974, 0.8332, 0.0463], ["Ga", 0.9998, 0.3304, 0.0478], ["N", 0.0, 0.5, 0.0593], ["N", 0.1667, 0.8333, 0.0593], ["N", 0.0, 0.0, 0.0593], ["N", 0.1667, 0.3333, 0.0593], ["N", 0.3333, 0.6667, 0.0593], ["N", 0.3333, 0.1667, 0.0593], ["N", 0.5, 0.5, 0.0593], ["N", 0.6667, 0.8333, 0.0593], ["N", 0.5, 0.0, 0.0593], ["N", 0.6667, 0.3333, 0.0593], ["N", 0.8333, 0.6667, 0.0593], ["N", 0.8333, 0.1667, 0.0593], ["Ga", 0.0, 0.5, 0.0952], ["Ga", 0.1667, 0.8333, 0.0952], ["Ga", 0.0, 0.0, 0.0952], ["Ga", 0.1667, 0.3333, 0.0952], ["Ga", 0.3333, 0.6667, 0.0952], ["Ga", 0.3333, 0.1667, 0.0952], ["Ga", 0.5, 0.5, 0.0952], ["Ga", 0.6667, 0.8333, 0.0952], ["Ga", 0.5, 0.0, 0.0952], ["Ga", 0.6667, 0.3333, 0.0952], ["Ga", 0.8333, 0.6667, 0.0952], ["Ga", 0.8333, 0.1667, 0.0952], ["N", 0.1667, 0.6667, 0.1069], ["N", 0.3333, 1.0, 0.1069], ["N", 0.1667, 0.1667, 0.1069], ["N", 0.3333, 0.5, 0.1069], ["N", 0.5, 0.8333, 0.1069], ["N", 0.5, 0.3333, 0.1069], ["N", 0.6667, 0.6667, 0.1069], ["N", 0.8333, 1.0, 0.1069], ["N", 0.6667, 0.1667, 0.1069], ["N", 0.8333, 0.5, 0.1069], ["N", 0.0, 0.8333, 0.1069], ["N", 1.0, 0.3333, 0.1069], ["Ga", 0.1667, 0.6667, 0.1428], ["Ga", 0.3333, 1.0, 0.1428], ["Ga", 0.1667, 0.1667, 0.1428], ["Ga", 0.3333, 0.5, 0.1428], ["Ga", 0.5, 0.8333, 0.1428], ["Ga", 0.5, 0.3333, 0.1428], ["Ga", 0.6667, 0.6667, 0.1428], ["Ga", 0.8333, 1.0, 0.1428], ["Ga", 0.6667, 0.1667, 0.1428], ["Ga", 0.8333, 0.5, 0.1428], ["Ga", 0.0, 0.8333, 0.1428], ["Ga", 1.0, 0.3333, 0.1428], ["N", 0.0, 0.5, 0.1545], ["N", 0.1667, 0.8333, 0.1545], ["N", 0.0, 0.0, 0.1545], ["N", 0.1667, 0.3333, 0.1545], ["N", 0.3333, 0.6667, 0.1545], ["N", 0.3333, 0.1667, 0.1545], ["N", 0.5, 0.5, 0.1545], ["N", 0.6667, 0.8333, 0.1545], ["N", 0.5, 0.0, 0.1545], ["N", 0.6667, 0.3333, 0.1545], ["N", 0.8333, 0.6667, 0.1545], ["N", 0.8333, 0.1667, 0.1545], ["Ga", 0.0, 0.5, 0.1904], ["Ga", 0.1667, 0.8333, 0.1904], ["Ga", 0.0, 0.0, 0.1904], ["Ga", 0.1667, 0.3333, 0.1904], ["Ga", 0.3333, 0.6667, 0.1904], ["Ga", 0.3333, 0.1667, 0.1904], ["Ga", 0.5, 0.5, 0.1904], ["Ga", 0.6667, 0.8333, 0.1904], ["Ga", 0.5, 0.0, 0.1904], ["Ga", 0.6667, 0.3333, 0.1904], ["Ga", 0.8333, 0.6667, 0.1904], ["Ga", 0.8333, 0.1667, 0.1904], ["N", 0.1667, 0.6667, 0.2021], ["N", 0.3333, 1.0, 0.2021], ["N", 0.1667, 0.1667, 0.2021], ["N", 0.3333, 0.5, 0.2021], ["N", 0.5, 0.8333, 0.2021], ["N", 0.5, 0.3333, 0.2021], ["N", 0.6667, 0.6667, 0.2021], ["N", 0.8333, 1.0, 0.2021], ["N", 0.6667, 0.1667, 0.2021], ["N", 0.8333, 0.5, 0.2021], ["N", 0.0, 0.8333, 0.2021], ["N", 1.0, 0.3333, 0.2021], ["H", 0.3333, 1.0, 0.2208], ["H", 0.1667, 0.1667, 0.2208], ["H", 0.3333, 0.5, 0.2208], ["H", 0.5, 0.8333, 0.2208], ["H", 0.6667, 0.6667, 0.2208], ["H", 0.6667, 0.1667, 0.2208], ["H", 0.8333, 0.5, 0.2208], ["H", 0.0, 0.8333, 0.2208], ["H", 1.0, 0.3333, 0.2208], ["O", 0.3556, 0.7093, 0.9655], ["Ca", 0.1722, 0.0297, 0.7905], ["Ca", 0.9925, 0.8367, 0.7425], ["Ba", 0.3319, 0.7748, 0.6241], ["Ba", 0.0041, 0.1351, 0.6317], ["Ba", 0.4822, 0.0033, 0.7592], ["O", 0.4109, 0.0006, 0.6041], ["O", 0.1398, 0.3751, 0.6625], ["Ba", 0.3132, 0.4696, 0.7931], ["Ba", 0.2938, 0.2756, 0.6843], ["Ba", 0.6569, 0.1583, 0.5803], ["O", 0.4771, 0.1981, 0.6604], ["O", 0.4965, 0.5215, 0.9645], ["O", 0.9522, 0.623, 0.7501], ["O", 0.4953, 0.0487, 0.7151], ["Ca", 0.8555, 0.4019, 0.7631], ["Ca", 0.3205, 0.5184, 0.9452], ["O", 0.5095, 0.5324, 0.5509], ["O", 0.9534, 0.8863, 0.7828], ["Ba", 0.6804, 0.7587, 0.7705], ["Ba", 0.0042, 0.4607, 0.6323], ["O", 0.8092, 0.6292, 0.963], ["O", 0.111, 0.6998, 0.5991], ["Ba", 0.3346, 0.4358, 0.6226], ["Ba", 0.6609, 0.4428, 0.6391], ["Ba", 0.6625, 0.8174, 0.5739], ["O", 0.4442, 0.6686, 0.5995], ["O", 0.6962, 0.9923, 0.9779], ["O", 0.4692, 0.3327, 0.6035], ["O", 0.1063, 0.7254, 0.8293], ["O", 0.761, 0.692, 0.6061], ["O", 0.773, 0.0224, 0.6063], ["Ba", 0.0014, 0.1733, 0.7492], ["Ba", 0.6537, 0.1036, 0.6436], ["Ba", 0.6127, 0.4055, 0.9446], ["O", 0.5159, 0.9629, 0.5486], ["Ca", 0.9584, 0.9471, 0.6904], ["O", 0.138, 0.6765, 0.6635], ["Ba", 0.3004, 0.9421, 0.6828], ["Ba", 0.6152, 0.3806, 0.8112], ["O", 0.9825, 0.0131, 0.9634], ["O", 0.0835, 0.8501, 0.7071], ["O", 0.6433, 0.9871, 0.9242], ["O", 0.073, 0.1648, 0.709], ["O", 0.1035, 0.5883, 0.892], ["Ca", 0.6613, 0.4958, 0.5771], ["Ca", 0.2844, 0.5818, 0.8744], ["O", 0.5911, 0.2396, 0.7757], ["O", 0.7131, 0.2849, 0.9684], ["Ba", 0.6668, 0.7822, 0.6405], ["O", 0.4828, 0.8572, 0.6636], ["O", 0.869, 0.2842, 0.7282], ["O", 0.0836, 0.4602, 0.78], ["Ca", 0.4688, 0.3244, 0.7547], ["Ca", 0.4493, 0.866, 0.901], ["O", 0.2304, 0.8804, 0.7764], ["Ba", 0.007, 0.7862, 0.6377], ["O", 0.8212, 0.0362, 0.6702], ["O", 0.3955, 0.6662, 0.714], ["O", 0.3673, 0.8096, 0.8645], ["Ca", 0.3116, 0.6149, 0.6765], ["Ca", 0.0413, 0.4948, 0.8205], ["Ca", 0.3112, 0.509, 0.5687], ["O", 0.1488, 0.0991, 0.5988], ["Ba", 0.3558, 0.8053, 0.8182], ["O", 0.8419, 0.6369, 0.5498], ["O", 0.803, 0.852, 0.7278], ["O", 0.4501, 0.7565, 0.779], ["Ba", 0.6057, 0.6117, 0.7035], ["Ca", 0.6184, 0.2562, 0.6977], ["Ca", 0.1731, 0.0143, 0.9452], ["O", 0.4698, 0.5501, 0.6621], ["O", 0.791, 0.3994, 0.6043], ["O", 0.558, 0.5083, 0.7806], ["Ba", 0.976, 0.4949, 0.5685], ["O", 0.8173, 0.7015, 0.6703], ["O", 0.1778, 0.8543, 0.9672], ["O", 0.3697, 0.1749, 0.9638], ["O", 0.8518, 0.4813, 0.8041], ["O", 0.2712, 0.906, 0.9176], ["O", 0.249, 0.5254, 0.8346], ["O", 0.8644, 0.2247, 0.5493], ["Ba", 0.9984, 0.8431, 0.5778], ["O", 0.1968, 0.9045, 0.547], ["O", 0.9402, 0.9838, 0.5485], ["O", 0.2498, 0.2278, 0.7723], ["O", 0.1257, 0.3584, 0.9643], ["Ba", 0.8703, 0.1685, 0.9449], ["Ca", 0.3314, 0.1226, 0.6244], ["Ca", 0.154, 0.7704, 0.8697], ["Ba", 0.9429, 0.5935, 0.6976], ["Ba", 0.2224, 0.6597, 0.7483], ["Ca", 0.3156, 0.8374, 0.5693], ["O", 0.1391, 0.0325, 0.656], ["Ba", 0.6527, 0.78, 0.9413], ["Ca", 0.9965, 0.7064, 0.7917], ["O", 0.6214, 0.3176, 0.5498], ["O", 0.11, 0.3816, 0.5972], ["Ca", 0.9479, 0.2564, 0.6893], ["O", 0.4254, 0.6497, 0.9117], ["O", 0.8051, 0.3384, 0.6697], ["O", 0.1937, 0.3061, 0.5476], ["Ba", 0.4612, 0.9897, 0.9546], ["Ba", 0.1066, 0.6628, 0.9356], ["O", 0.528, 0.3728, 0.7156], ["Ba", 0.3391, 0.1928, 0.5643], ["Ba", 0.6198, 0.9218, 0.704], ["O", 0.2641, 0.6439, 0.5471], ["Ca", 0.009, 0.1792, 0.5721]]}, "structure_after_r2scan": {"lattice_angstrom": [[9.567, 5.524, 0.0], [-9.567, 5.524, 0.0], [0.0, 0.0, 54.561]], "sites_fractional": [["Ga", 0.0008, 0.5012, 0.5071], ["Ga", 0.1708, 0.8488, 0.5156], ["Ga", 0.9912, 0.9986, 0.5167], ["Ga", 0.1732, 0.3333, 0.5157], ["Ga", 0.3277, 0.6672, 0.5156], ["Ga", 0.3326, 0.1645, 0.5061], ["Ga", 0.5021, 0.5063, 0.5178], ["Ga", 0.6683, 0.8367, 0.508], ["Ga", 0.5093, 0.0024, 0.5164], ["Ga", 0.6631, 0.332, 0.5176], ["Ga", 0.8388, 0.6669, 0.5176], ["Ga", 0.8369, 0.1778, 0.5177], ["N", 0.1652, 0.6757, 0.5025], ["N", 0.3437, 0.0025, 0.5013], ["N", 0.1618, 0.1614, 0.5022], ["N", 0.3359, 0.5042, 0.5033], ["N", 0.497, 0.8304, 0.5023], ["N", 0.4992, 0.3385, 0.503], ["N", 0.6717, 0.6686, 0.5035], ["N", 0.8316, 0.0088, 0.5023], ["N", 0.6698, 0.1716, 0.5034], ["N", 0.8299, 0.4974, 0.5029], ["N", 0.9984, 0.8362, 0.5033], ["N", 0.0081, 0.3364, 0.5022], ["Ga", 0.1685, 0.67, 0.4665], ["Ga", 0.335, 0.998, 0.466], ["Ga", 0.1633, 0.1657, 0.4664], ["Ga", 0.3341, 0.5006, 0.4678], ["Ga", 0.4979, 0.8331, 0.4665], ["Ga", 0.5028, 0.3369, 0.4669], ["Ga", 0.6674, 0.6649, 0.4671], ["Ga", 0.835, 0.0034, 0.4667], ["Ga", 0.6674, 0.1675, 0.468], ["Ga", 0.8304, 0.4995, 0.4668], ["Ga", 0.9994, 0.8336, 0.4679], ["Ga", 0.0008, 0.3312, 0.4665], ["N", 0.0, 0.5, 0.4549], ["N", 0.1667, 0.8333, 0.4549], ["N", 0.0, 0.0, 0.4549], ["N", 0.1667, 0.3333, 0.4549], ["N", 0.3333, 0.6667, 0.4549], ["N", 0.3333, 0.1667, 0.4549], ["N", 0.5, 0.5, 0.4549], ["N", 0.6667, 0.8333, 0.4549], ["N", 0.5, 0.0, 0.4549], ["N", 0.6667, 0.3333, 0.4549], ["N", 0.8333, 0.6667, 0.4549], ["N", 0.8333, 0.1667, 0.4549], ["Ga", 0.0, 0.5, 0.419], ["Ga", 0.1667, 0.8333, 0.419], ["Ga", 0.0, 0.0, 0.419], ["Ga", 0.1667, 0.3333, 0.419], ["Ga", 0.3333, 0.6667, 0.419], ["Ga", 0.3333, 0.1667, 0.419], ["Ga", 0.5, 0.5, 0.419], ["Ga", 0.6667, 0.8333, 0.419], ["Ga", 0.5, 0.0, 0.419], ["Ga", 0.6667, 0.3333, 0.419], ["Ga", 0.8333, 0.6667, 0.419], ["Ga", 0.8333, 0.1667, 0.419], ["N", 0.1667, 0.6667, 0.4073], ["N", 0.3333, 1.0, 0.4073], ["N", 0.1667, 0.1667, 0.4073], ["N", 0.3333, 0.5, 0.4073], ["N", 0.5, 0.8333, 0.4073], ["N", 0.5, 0.3333, 0.4073], ["N", 0.6667, 0.6667, 0.4073], ["N", 0.8333, 1.0, 0.4073], ["N", 0.6667, 0.1667, 0.4073], ["N", 0.8333, 0.5, 0.4073], ["N", 0.0, 0.8333, 0.4073], ["N", 1.0, 0.3333, 0.4073], ["Ga", 0.1667, 0.6667, 0.3714], ["Ga", 0.3333, 1.0, 0.3714], ["Ga", 0.1667, 0.1667, 0.3714], ["Ga", 0.3333, 0.5, 0.3714], ["Ga", 0.5, 0.8333, 0.3714], ["Ga", 0.5, 0.3333, 0.3714], ["Ga", 0.6667, 0.6667, 0.3714], ["Ga", 0.8333, 1.0, 0.3714], ["Ga", 0.6667, 0.1667, 0.3714], ["Ga", 0.8333, 0.5, 0.3714], ["Ga", 0.0, 0.8333, 0.3714], ["Ga", 1.0, 0.3333, 0.3714], ["N", 0.0, 0.5, 0.3597], ["N", 0.1667, 0.8333, 0.3597], ["N", 0.0, 0.0, 0.3597], ["N", 0.1667, 0.3333, 0.3597], ["N", 0.3333, 0.6667, 0.3597], ["N", 0.3333, 0.1667, 0.3597], ["N", 0.5, 0.5, 0.3597], ["N", 0.6667, 0.8333, 0.3597], ["N", 0.5, 0.0, 0.3597], ["N", 0.6667, 0.3333, 0.3597], ["N", 0.8333, 0.6667, 0.3597], ["N", 0.8333, 0.1667, 0.3597], ["Ga", 0.0, 0.5, 0.3238], ["Ga", 0.1667, 0.8333, 0.3238], ["Ga", 0.0, 0.0, 0.3238], ["Ga", 0.1667, 0.3333, 0.3238], ["Ga", 0.3333, 0.6667, 0.3238], ["Ga", 0.3333, 0.1667, 0.3238], ["Ga", 0.5, 0.5, 0.3238], ["Ga", 0.6667, 0.8333, 0.3238], ["Ga", 0.5, 0.0, 0.3238], ["Ga", 0.6667, 0.3333, 0.3238], ["Ga", 0.8333, 0.6667, 0.3238], ["Ga", 0.8333, 0.1667, 0.3238], ["N", 0.1667, 0.6667, 0.3121], ["N", 0.3333, 1.0, 0.3121], ["N", 0.1667, 0.1667, 0.3121], ["N", 0.3333, 0.5, 0.3121], ["N", 0.5, 0.8333, 0.3121], ["N", 0.5, 0.3333, 0.3121], ["N", 0.6667, 0.6667, 0.3121], ["N", 0.8333, 1.0, 0.3121], ["N", 0.6667, 0.1667, 0.3121], ["N", 0.8333, 0.5, 0.3121], ["N", 0.0, 0.8333, 0.3121], ["N", 1.0, 0.3333, 0.3121], ["H", 0.3333, 1.0, 0.2934], ["H", 0.1667, 0.1667, 0.2934], ["H", 0.3333, 0.5, 0.2934], ["H", 0.5, 0.8333, 0.2934], ["H", 0.6667, 0.6667, 0.2934], ["H", 0.6667, 0.1667, 0.2934], ["H", 0.8333, 0.5, 0.2934], ["H", 0.0, 0.8333, 0.2934], ["H", 1.0, 0.3333, 0.2934], ["Ga", 0.9956, 0.4944, 0.0058], ["Ga", 0.163, 0.8345, 0.0001], ["Ga", 0.0001, 0.0006, 0.9965], ["Ga", 0.1587, 0.3329, 0.9961], ["Ga", 0.3327, 0.6675, 0.9974], ["Ga", 0.3399, 0.1741, 0.9965], ["Ga", 0.4981, 0.5057, 0.9982], ["Ga", 0.6732, 0.8546, 0.0023], ["Ga", 0.4981, 0.9982, 0.0101], ["Ga", 0.6733, 0.3274, 0.9988], ["Ga", 0.8312, 0.6662, 0.9954], ["Ga", 0.8132, 0.1438, 0.0026], ["N", 0.1649, 0.6644, 0.0112], ["N", 0.3321, 0.0037, 0.0122], ["N", 0.1701, 0.1702, 0.009], ["N", 0.327, 0.4989, 0.0104], ["N", 0.4945, 0.8282, 0.0134], ["N", 0.5075, 0.3392, 0.0098], ["N", 0.6673, 0.6764, 0.0095], ["N", 0.8466, 0.0017, 0.0147], ["N", 0.6638, 0.1656, 0.0149], ["N", 0.8312, 0.501, 0.0114], ["N", 0.9947, 0.8316, 0.0105], ["N", 0.9871, 0.3216, 0.0111], ["Ga", 0.1685, 0.6681, 0.0476], ["Ga", 0.3297, 0.0014, 0.0482], ["Ga", 0.1665, 0.1669, 0.0456], ["Ga", 0.3322, 0.4991, 0.0463], ["Ga", 0.499, 0.8291, 0.049], ["Ga", 0.5004, 0.3339, 0.0461], ["Ga", 0.6673, 0.6674, 0.0462], ["Ga", 0.8363, 0.9999, 0.049], ["Ga", 0.6689, 0.1697, 0.0498], ["Ga", 0.8313, 0.5011, 0.0475], ["Ga", 0.9971, 0.8333, 0.0463], ["Ga", 0.9998, 0.3303, 0.0477], ["N", 0.0, 0.5, 0.0593], ["N", 0.1667, 0.8333, 0.0593], ["N", 0.0, 0.0, 0.0593], ["N", 0.1667, 0.3333, 0.0593], ["N", 0.3333, 0.6667, 0.0593], ["N", 0.3333, 0.1667, 0.0593], ["N", 0.5, 0.5, 0.0593], ["N", 0.6667, 0.8333, 0.0593], ["N", 0.5, 0.0, 0.0593], ["N", 0.6667, 0.3333, 0.0593], ["N", 0.8333, 0.6667, 0.0593], ["N", 0.8333, 0.1667, 0.0593], ["Ga", 0.0, 0.5, 0.0952], ["Ga", 0.1667, 0.8333, 0.0952], ["Ga", 0.0, 0.0, 0.0952], ["Ga", 0.1667, 0.3333, 0.0952], ["Ga", 0.3333, 0.6667, 0.0952], ["Ga", 0.3333, 0.1667, 0.0952], ["Ga", 0.5, 0.5, 0.0952], ["Ga", 0.6667, 0.8333, 0.0952], ["Ga", 0.5, 0.0, 0.0952], ["Ga", 0.6667, 0.3333, 0.0952], ["Ga", 0.8333, 0.6667, 0.0952], ["Ga", 0.8333, 0.1667, 0.0952], ["N", 0.1667, 0.6667, 0.1069], ["N", 0.3333, 1.0, 0.1069], ["N", 0.1667, 0.1667, 0.1069], ["N", 0.3333, 0.5, 0.1069], ["N", 0.5, 0.8333, 0.1069], ["N", 0.5, 0.3333, 0.1069], ["N", 0.6667, 0.6667, 0.1069], ["N", 0.8333, 1.0, 0.1069], ["N", 0.6667, 0.1667, 0.1069], ["N", 0.8333, 0.5, 0.1069], ["N", 0.0, 0.8333, 0.1069], ["N", 1.0, 0.3333, 0.1069], ["Ga", 0.1667, 0.6667, 0.1428], ["Ga", 0.3333, 1.0, 0.1428], ["Ga", 0.1667, 0.1667, 0.1428], ["Ga", 0.3333, 0.5, 0.1428], ["Ga", 0.5, 0.8333, 0.1428], ["Ga", 0.5, 0.3333, 0.1428], ["Ga", 0.6667, 0.6667, 0.1428], ["Ga", 0.8333, 1.0, 0.1428], ["Ga", 0.6667, 0.1667, 0.1428], ["Ga", 0.8333, 0.5, 0.1428], ["Ga", 0.0, 0.8333, 0.1428], ["Ga", 1.0, 0.3333, 0.1428], ["N", 0.0, 0.5, 0.1545], ["N", 0.1667, 0.8333, 0.1545], ["N", 0.0, 0.0, 0.1545], ["N", 0.1667, 0.3333, 0.1545], ["N", 0.3333, 0.6667, 0.1545], ["N", 0.3333, 0.1667, 0.1545], ["N", 0.5, 0.5, 0.1545], ["N", 0.6667, 0.8333, 0.1545], ["N", 0.5, 0.0, 0.1545], ["N", 0.6667, 0.3333, 0.1545], ["N", 0.8333, 0.6667, 0.1545], ["N", 0.8333, 0.1667, 0.1545], ["Ga", 0.0, 0.5, 0.1904], ["Ga", 0.1667, 0.8333, 0.1904], ["Ga", 0.0, 0.0, 0.1904], ["Ga", 0.1667, 0.3333, 0.1904], ["Ga", 0.3333, 0.6667, 0.1904], ["Ga", 0.3333, 0.1667, 0.1904], ["Ga", 0.5, 0.5, 0.1904], ["Ga", 0.6667, 0.8333, 0.1904], ["Ga", 0.5, 0.0, 0.1904], ["Ga", 0.6667, 0.3333, 0.1904], ["Ga", 0.8333, 0.6667, 0.1904], ["Ga", 0.8333, 0.1667, 0.1904], ["N", 0.1667, 0.6667, 0.2021], ["N", 0.3333, 1.0, 0.2021], ["N", 0.1667, 0.1667, 0.2021], ["N", 0.3333, 0.5, 0.2021], ["N", 0.5, 0.8333, 0.2021], ["N", 0.5, 0.3333, 0.2021], ["N", 0.6667, 0.6667, 0.2021], ["N", 0.8333, 1.0, 0.2021], ["N", 0.6667, 0.1667, 0.2021], ["N", 0.8333, 0.5, 0.2021], ["N", 0.0, 0.8333, 0.2021], ["N", 1.0, 0.3333, 0.2021], ["H", 0.3333, 1.0, 0.2208], ["H", 0.1667, 0.1667, 0.2208], ["H", 0.3333, 0.5, 0.2208], ["H", 0.5, 0.8333, 0.2208], ["H", 0.6667, 0.6667, 0.2208], ["H", 0.6667, 0.1667, 0.2208], ["H", 0.8333, 0.5, 0.2208], ["H", 0.0, 0.8333, 0.2208], ["H", 1.0, 0.3333, 0.2208], ["O", 0.3506, 0.7029, 0.9644], ["Ca", 0.1782, 0.9987, 0.7929], ["Ca", 0.9857, 0.7869, 0.7433], ["Ba", 0.3044, 0.7115, 0.6227], ["Ba", 0.9875, 0.0623, 0.6345], ["Ba", 0.4821, 0.9597, 0.7613], ["O", 0.4391, 0.9697, 0.6064], ["O", 0.1193, 0.2988, 0.6618], ["Ba", 0.3343, 0.4326, 0.7964], ["Ba", 0.2773, 0.2054, 0.6845], ["Ba", 0.6647, 0.1755, 0.5818], ["O", 0.4607, 0.1341, 0.6607], ["O", 0.4919, 0.5164, 0.9649], ["O", 0.9736, 0.5908, 0.7551], ["O", 0.484, 0.9831, 0.7161], ["Ca", 0.8729, 0.3661, 0.7651], ["Ca", 0.3181, 0.513, 0.9434], ["O", 0.5131, 0.5258, 0.5508], ["O", 0.9643, 0.8503, 0.7835], ["Ba", 0.6901, 0.7214, 0.7723], ["Ba", 0.9747, 0.383, 0.6346], ["O", 0.8109, 0.6306, 0.9626], ["O", 0.1312, 0.7294, 0.5951], ["Ba", 0.3141, 0.3785, 0.6214], ["Ba", 0.6396, 0.3823, 0.6434], ["Ba", 0.6684, 0.8325, 0.5774], ["O", 0.4598, 0.6396, 0.6022], ["O", 0.6992, 0.9963, 0.9778], ["O", 0.4856, 0.3049, 0.6038], ["O", 0.1101, 0.6677, 0.834], ["O", 0.7822, 0.7186, 0.6052], ["O", 0.8066, 0.0597, 0.6037], ["Ba", 0.038, 0.1655, 0.7506], ["Ba", 0.63, 0.0319, 0.6437], ["Ba", 0.6014, 0.4009, 0.9438], ["O", 0.5287, 0.9811, 0.5485], ["Ca", 0.9316, 0.8719, 0.6921], ["O", 0.1186, 0.6011, 0.6624], ["Ba", 0.2769, 0.8692, 0.6818], ["Ba", 0.6295, 0.3321, 0.8114], ["O", 0.9816, 0.0064, 0.963], ["O", 0.0672, 0.7849, 0.7073], ["O", 0.6415, 0.973, 0.9245], ["O", 0.0536, 0.0931, 0.7094], ["O", 0.1536, 0.5717, 0.9007], ["Ca", 0.6767, 0.5086, 0.579], ["Ca", 0.3155, 0.5522, 0.8761], ["O", 0.6214, 0.2087, 0.774], ["O", 0.7049, 0.2855, 0.9676], ["Ba", 0.6388, 0.71, 0.6432], ["O", 0.458, 0.7822, 0.6629], ["O", 0.9309, 0.2956, 0.7282], ["O", 0.0984, 0.4063, 0.7825], ["Ca", 0.4853, 0.2861, 0.7559], ["Ca", 0.439, 0.8223, 0.9045], ["O", 0.2509, 0.853, 0.7854], ["Ba", 0.9738, 0.7083, 0.6347], ["O", 0.7996, 0.9597, 0.6709], ["O", 0.3743, 0.5979, 0.7136], ["O", 0.3797, 0.7752, 0.8669], ["Ca", 0.29, 0.5416, 0.6761], ["Ca", 0.0517, 0.4438, 0.8223], ["Ca", 0.3225, 0.5157, 0.5692], ["O", 0.1703, 0.1179, 0.5988], ["Ba", 0.361, 0.7649, 0.8196], ["O", 0.8539, 0.6474, 0.55], ["O", 0.7831, 0.7753, 0.728], ["O", 0.4541, 0.7127, 0.7798], ["Ba", 0.589, 0.5447, 0.7044], ["Ca", 0.5916, 0.1856, 0.6969], ["Ca", 0.1701, 0.0038, 0.9445], ["O", 0.4492, 0.4719, 0.6624], ["O", 0.8152, 0.4336, 0.6053], ["O", 0.5768, 0.4693, 0.7822], ["Ba", 0.9912, 0.5112, 0.5696], ["O", 0.791, 0.6241, 0.6709], ["O", 0.1806, 0.8547, 0.9678], ["O", 0.3647, 0.1716, 0.9631], ["O", 0.8664, 0.439, 0.8061], ["O", 0.2647, 0.8874, 0.9182], ["O", 0.2578, 0.4773, 0.8384], ["O", 0.8697, 0.237, 0.549], ["Ba", 0.0099, 0.863, 0.5779], ["O", 0.2084, 0.9238, 0.5461], ["O", 0.9405, 0.9934, 0.5482], ["O", 0.2714, 0.1965, 0.7739], ["O", 0.1232, 0.3575, 0.9643], ["Ba", 0.8695, 0.1595, 0.9438], ["Ca", 0.3267, 0.0716, 0.6238], ["Ca", 0.1642, 0.7261, 0.8728], ["Ba", 0.9353, 0.5247, 0.6992], ["Ba", 0.222, 0.6031, 0.7493], ["Ca", 0.3272, 0.854, 0.5696], ["O", 0.1339, 0.9605, 0.6524], ["Ba", 0.667, 0.7689, 0.9424], ["Ca", 0.0088, 0.6711, 0.7954], ["O", 0.6316, 0.3284, 0.5499], ["O", 0.1266, 0.4061, 0.5962], ["Ca", 0.9355, 0.1916, 0.6908], ["O", 0.4657, 0.6259, 0.9124], ["O", 0.7845, 0.2652, 0.6709], ["O", 0.197, 0.313, 0.5478], ["Ba", 0.4617, 0.9867, 0.9534], ["Ba", 0.0963, 0.6481, 0.94], ["O", 0.5113, 0.3056, 0.7156], ["Ba", 0.3536, 0.2094, 0.5639], ["Ba", 0.593, 0.8458, 0.7044], ["O", 0.2871, 0.6614, 0.5479], ["Ca", 0.0092, 0.1894, 0.5737]]}, "definitions": "The barrier for holes is the channel's valence edge less the insulator's, and that for electrons is the insulator's conduction edge less the channel's. By our own rule, the glass's valence edge passes over one filled level for every 20 anions, which in oxides usually puts it 0.2 to 0.7 eV under the highest, and with nitrogen can put it further. Its conduction edge passes over up to as many empty levels that are spread over fewer than ten atoms.", "run_times": ["r²SCAN and HSE06 on the channel's crystal (4 atoms): 11 s on 16 vCPUs (Intel Xeon).", "melt, quench and vibrations of the glass with PET-MAD, 6 runs (96 atoms): 1,419 to 2,198 s each on 4 vCPUs (AMD EPYC).", "r²SCAN relaxation of the glass in the DFT code, 6 runs (96 atoms): 370 to 1,364 s each on 16 vCPUs (Intel Xeon).", "levels of the glass in the DFT code, once with HSE06 and twice with dielectric-dependent PBE0, 6 runs (96 atoms): 378 to 647 s each on 16 vCPUs (Intel Xeon).", "melt and quench of the insulator on the channel with PET-MAD, 10 runs (277 atoms): 812 to 1,783 s each on 16 vCPUs (AMD EPYC).", "r²SCAN relaxation of the stack in the DFT code, 10 runs (367 atoms): 680 to 2,554 s each on 16 vCPUs (Intel Xeon)."]}